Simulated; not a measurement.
{"material": "amorphous Ti₀.₇Si₀.₃O₂ on monolayer MoS₂", "family": "amorphous insulators on monolayer channels", "design": {"channel": "MoS2", "host": "Ti", "guest": "Si", "share": 0.3, "nitrogen": 0}, "what": "one periodic stack of amorphous Ti₀.₇Si₀.₃O₂ and monolayer MoS₂, with two interfaces", "formula": "Mo12Ti28H8O84S24Si12", "method": "A stack is periodic, with one perfect trigonal prismatic sheet of 12 formula units between the two faces of a film of the insulator. The film was melted and quenched alone by the learned potential PET-MAD, with every mass set to 25 u, and four hydrogens on each face, which extra anions balance (two H₂O in an oxide). Restraints kept it within 21 Å, the anions apart, and each hydrogen on an anion near its face. That potential, with D3's dispersion, laid the sheet on the film and set the stack's height. Then r²SCAN+rVV10 relaxed its atoms for up to about eight steps at Γ, and r²SCAN at one other k-point lined up the sheet and the film's middle by the potentials at their atoms. The insulator's edges are medians over 6 cells of the glass alone, which PET-MAD quenched and r²SCAN relaxed. They are from PBE0 with 1/ε∞ of exact exchange, in one snapshot of PET-MAD's zero-point and 300 K vibrations. The sheet is cut from the 2H crystal, as r²SCAN+rVV10 relaxes that. Its edges are the free sheet's in HSE06, each moved as spin–orbit coupling moves r²SCAN's. The code is our DFT code, but for the crystal, the spin–orbit shifts and the glass's ε∞, which are VASP's.", "check_against_measurements": {"summary": "This method failed its check, against 20 barriers for holes by photoemission on MoS₂ and WS₂ of one or more layers. A change of insulator was 1.31 eV off (root mean square), where 0.5 was allowed and predicting no change gives 1.28. The values were 1.0 eV off, and the worst, one each of TiO₂ and ZnO, 2.5 eV. Three changes of channel on silica were 0.95 eV off, against 0.57. Six conduction edges by internal photoemission were from 0.4 eV too low to 1.4 eV too high. These figures are from before hydrogen was tethered to the anions in the melt. The channel's gap, which the barrier for electrons subtracts, is unchecked, as are the density, the permittivity and the bonds.", "properties": {}}, "caveats": ["The barriers rest on the dipoles of the film's faces, which the potential and the assumed amount of hydrogen set, and the standard errors leave that out. The potential feels no long-range field, and nothing keeps a film unpolarised. So a stack's barriers are for the film's middle, between faces whose own can differ by 2 eV. An insulator that is grown on a sheet may meet it quite differently, and its screening of the sheet's gap isn't included.", "A stack has a gap if r²SCAN gives it over 0.3 eV at its one k-point. The others are averaged in, and the mean is unsound if they are the majority.", "By our own rule, a cell is partly crystallised if its cations' strongest Bragg peak is over half a perfect crystal's. Glassy ones have 0.15 to 0.4 of it, and some lie between.", "The hybrid's gaps of these glasses can miss those of real films by about 2 eV either way. Silica's is 9.9 eV against a measured 8.9 (Afanas'ev and Stesmans, 2000).", "The quick quench leaves defects in some films, such as molecules of water, or silicon with under four anions."], "against_photoemission": "This very pair wasn't compared. In the check's TiO₂ on monolayer MoS₂, the barrier for holes is within 0.1 eV of one group's measured value. In the check's TiO₂ on multilayer MoS₂, the barrier for holes is 2.49 eV above one group's measured value. Those two groups' measurements conflict by about 2.5 eV, once the calculated change with thickness is allowed for. This design may miss by another amount.", "this_stack": {"electron_barrier_ev": 0.847, "hole_barrier_ev": 2.958, "r2scan_gap_at_one_k_point_ev": 1.565}, "mean_of_all_stacks": {"electron_barrier_ev": 1.023, "hole_barrier_ev": 2.79, "percent_with_a_gap": 100.0}, "partly_crystallised": false, "strongest_bragg_peak_of_the_cations": 0.248, "closest_pair_across_without_hydrogen": {"atoms": "S–O", "angstrom": 2.86}, "hydrogens_on_no_anion": 0, "oxygens_with_two_or_more_hydrogens": 0, "silicons_with_under_four_anions": 0, "quench_ps": 13.8, "structure_from_learned_potential": {"lattice_angstrom": [[11.0, 0.0, 0.0], [-5.5, 9.526, 0.0], [0.0, 0.0, 27.322]], "sites_fractional": [["Mo", 0.1667, 0.6765, 0.0509], ["S", 0.8332, 0.3428, 0.9938], ["S", 0.8324, 0.3426, 0.1076], ["Mo", 0.3337, 0.0107, 0.0509], ["S", 0.9985, 0.6748, 0.9943], ["S", 0.0007, 0.6775, 0.1072], ["Mo", 0.1669, 0.1769, 0.051], ["S", 0.8339, 0.8435, 0.9934], ["S", 0.8335, 0.8433, 0.1071], ["Mo", 0.3333, 0.5097, 0.0507], ["S", 0.0, 0.176, 0.9942], ["S", 0.9994, 0.1762, 0.1076], ["Mo", 0.5012, 0.8437, 0.0508], ["S", 0.1665, 0.5105, 0.9941], ["S", 0.1666, 0.51, 0.1078], ["Mo", 0.4993, 0.343, 0.0504], ["S", 0.1674, 0.0114, 0.9941], ["S", 0.1666, 0.0101, 0.1076], ["Mo", 0.6664, 0.6765, 0.0502], ["S", 0.3326, 0.3429, 0.9937], ["S", 0.3337, 0.3438, 0.1075], ["Mo", 0.8329, 0.0096, 0.0505], ["S", 0.4998, 0.6769, 0.9936], ["S", 0.5004, 0.6769, 0.1074], ["Mo", 0.6666, 0.1762, 0.0506], ["S", 0.3347, 0.8437, 0.9945], ["S", 0.3341, 0.8438, 0.1076], ["Mo", 0.8321, 0.5088, 0.0509], ["S", 0.5, 0.1764, 0.9938], ["S", 0.5008, 0.1778, 0.1075], ["Mo", 0.0003, 0.8435, 0.0503], ["S", 0.6665, 0.5095, 0.9935], ["S", 0.6648, 0.51, 0.107], ["Mo", 0.9995, 0.3427, 0.0509], ["S", 0.6668, 0.0099, 0.9937], ["S", 0.6672, 0.0103, 0.1074], ["O", 0.0615, 0.8769, 0.7293], ["O", 0.0909, 0.481, 0.5962], ["O", 0.8261, 0.9194, 0.7835], ["O", 0.7498, 0.7582, 0.2222], ["O", 0.318, 0.4811, 0.4714], ["O", 0.5675, 0.4848, 0.2605], ["O", 0.791, 0.663, 0.7642], ["Si", 0.2407, 0.1947, 0.7995], ["Si", 0.7932, 0.0419, 0.7999], ["O", 0.5915, 0.2252, 0.8236], ["O", 0.8992, 0.5687, 0.5651], ["O", 0.4772, 0.2159, 0.2389], ["O", 0.5699, 0.4164, 0.7174], ["O", 0.5687, 0.722, 0.314], ["Ti", 0.5013, 0.1472, 0.5839], ["O", 0.9643, 0.8215, 0.6103], ["Si", 0.816, 0.778, 0.8076], ["Ti", 0.7736, 0.5363, 0.7197], ["O", 0.2681, 0.7812, 0.704], ["O", 0.9553, 0.8128, 0.8374], ["O", 0.7974, 0.7428, 0.5345], ["Ti", 0.8119, 0.6541, 0.5901], ["O", 0.3665, 0.4317, 0.6599], ["O", 0.9916, 0.6112, 0.2762], ["Ti", 0.7516, 0.8908, 0.535], ["O", 0.9312, 0.0392, 0.5469], ["O", 0.1771, 0.966, 0.4415], ["O", 0.9992, 0.2868, 0.515], ["O", 0.2014, 0.2141, 0.4906], ["Si", 0.3841, 0.2444, 0.3688], ["Ti", 0.6182, 0.0328, 0.4514], ["Ti", 0.5493, 0.2643, 0.7627], ["O", 0.3509, 0.6605, 0.6251], ["Ti", 0.5395, 0.7349, 0.3791], ["Si", 0.8764, 0.4811, 0.243], ["Ti", 0.0873, 0.2003, 0.5509], ["O", 0.6848, 0.8941, 0.5945], ["O", 0.7364, 0.3805, 0.2753], ["O", 0.0901, 0.3938, 0.4239], ["Ti", 0.7275, 0.686, 0.4649], ["O", 0.0915, 0.3659, 0.8902], ["Ti", 0.4736, 0.5272, 0.5272], ["Ti", 0.2044, 0.3136, 0.4331], ["O", 0.6514, 0.1242, 0.5895], ["O", 0.19, 0.0966, 0.5656], ["O", 0.6325, 0.9702, 0.819], ["Ti", 0.0874, 0.6135, 0.564], ["Ti", 0.1513, 0.9237, 0.6003], ["O", 0.6407, 0.9206, 0.4], ["O", 0.1942, 0.0682, 0.8364], ["O", 0.9331, 0.5539, 0.3674], ["O", 0.82, 0.1556, 0.7566], ["O", 0.2996, 0.4232, 0.563], ["O", 0.8257, 0.1565, 0.4219], ["O", 0.5857, 0.4752, 0.4908], ["O", 0.7045, 0.4226, 0.4168], ["Ti", 0.862, 0.0046, 0.4094], ["Ti", 0.5046, 0.0337, 0.8138], ["O", 0.0036, 0.3927, 0.8023], ["O", 0.5684, 0.7035, 0.5086], ["O", 0.1639, 0.7523, 0.6104], ["O", 0.3698, 0.9804, 0.6039], ["O", 0.1362, 0.8222, 0.9083], ["O", 0.4482, 0.183, 0.5203], ["O", 0.6233, 0.6523, 0.4102], ["Ti", 0.0956, 0.9709, 0.3794], ["O", 0.7474, 0.5784, 0.6563], ["Si", 0.9551, 0.6679, 0.3257], ["O", 0.1644, 0.2842, 0.8087], ["Ti", 0.5319, 0.4411, 0.649], ["O", 0.2376, 0.152, 0.7427], ["Si", 0.674, 0.016, 0.6249], ["O", 0.6892, 0.2264, 0.4761], ["Ti", 0.2554, 0.0824, 0.5042], ["O", 0.7408, 0.3505, 0.742], ["O", 0.5102, 0.2784, 0.6252], ["O", 0.9464, 0.3931, 0.221], ["O", 0.9358, 0.4814, 0.4626], ["Si", 0.9836, 0.1901, 0.6659], ["O", 0.51, 0.3002, 0.3302], ["O", 0.9068, 0.9253, 0.3617], ["Ti", 0.2228, 0.5771, 0.4455], ["O", 0.2498, 0.1024, 0.3486], ["O", 0.074, 0.8214, 0.3436], ["O", 0.0583, 0.1266, 0.4133], ["Ti", 0.251, 0.4676, 0.6196], ["O", 0.5404, 0.9353, 0.6606], ["Ti", 0.1462, 0.8789, 0.8455], ["O", 0.8814, 0.6802, 0.443], ["Ti", 0.237, 0.8357, 0.466], ["O", 0.0087, 0.0761, 0.6942], ["O", 0.4145, 0.3089, 0.8047], ["O", 0.2111, 0.6653, 0.5066], ["O", 0.4347, 0.2143, 0.4222], ["Si", 0.8703, 0.5385, 0.4213], ["Si", 0.5735, 0.3445, 0.2755], ["Si", 0.0398, 0.2939, 0.8371], ["O", 0.0883, 0.2491, 0.6181], ["O", 0.4668, 0.0829, 0.7511], ["O", 0.3273, 0.3508, 0.383], ["Ti", 0.5821, 0.3136, 0.4628], ["O", 0.8211, 0.1143, 0.6514], ["O", 0.0245, 0.3329, 0.6963], ["O", 0.8312, 0.5402, 0.1962], ["O", 0.3546, 0.947, 0.8488], ["Ti", 0.6719, 0.6653, 0.2796], ["O", 0.1875, 0.8953, 0.527], ["O", 0.6793, 0.706, 0.8436], ["O", 0.8185, 0.8853, 0.4614], ["O", 0.9038, 0.1376, 0.843], ["Ti", 0.9034, 0.3018, 0.4661], ["Ti", 0.3529, 0.8179, 0.6457], ["Si", 0.1258, 0.032, 0.7056], ["O", 0.1454, 0.75, 0.7997], ["O", 0.667, 0.9812, 0.5033], ["O", 0.1718, 0.7075, 0.4202], ["O", 0.5837, 0.5429, 0.5865], ["Ti", 0.9126, 0.3458, 0.7448], ["O", 0.4259, 0.9471, 0.4562], ["O", 0.3635, 0.6561, 0.3997], ["O", 0.9618, 0.5593, 0.7218], ["Ti", 0.1086, 0.7396, 0.7374], ["O", 0.203, 0.0277, 0.6563], ["O", 0.8082, 0.6666, 0.3158], ["H", 0.5027, 0.2272, 0.2049], ["H", 0.8127, 0.8567, 0.2171], ["H", 0.0073, 0.3795, 0.2426], ["H", 0.8144, 0.6178, 0.2006], ["H", 0.6199, 0.7469, 0.8419], ["H", 0.2258, 0.8349, 0.9186], ["H", 0.4489, 0.3206, 0.8378], ["H", 0.0538, 0.3028, 0.9176]]}, "structure_after_r2scan": {"lattice_angstrom": [[11.0, 0.0, 0.0], [-5.5, 9.526, 0.0], [0.0, 0.0, 27.322]], "sites_fractional": [["Mo", 0.1513, 0.7038, 0.0515], ["S", 0.8184, 0.3707, 0.9939], ["S", 0.8183, 0.3695, 0.108], ["Mo", 0.3185, 0.0376, 0.0515], ["S", 0.9834, 0.7021, 0.9945], ["S", 0.9852, 0.7047, 0.1083], ["Mo", 0.1525, 0.2038, 0.0512], ["S", 0.8186, 0.8703, 0.9938], ["S", 0.8188, 0.871, 0.1079], ["Mo", 0.3185, 0.5374, 0.0513], ["S", 0.9856, 0.2039, 0.9942], ["S", 0.9854, 0.204, 0.1081], ["Mo", 0.4865, 0.8705, 0.0517], ["S", 0.1522, 0.5385, 0.9942], ["S", 0.1514, 0.5369, 0.1086], ["Mo", 0.4853, 0.371, 0.0512], ["S", 0.1525, 0.0373, 0.9939], ["S", 0.1517, 0.0372, 0.1084], ["Mo", 0.6518, 0.7036, 0.0511], ["S", 0.319, 0.371, 0.994], ["S", 0.3185, 0.3705, 0.1084], ["Mo", 0.8184, 0.0372, 0.0509], ["S", 0.4852, 0.7037, 0.9941], ["S", 0.4856, 0.7033, 0.1086], ["Mo", 0.6522, 0.2035, 0.0511], ["S", 0.3205, 0.8708, 0.9954], ["S", 0.3189, 0.8707, 0.1086], ["Mo", 0.8179, 0.5367, 0.0516], ["S", 0.4852, 0.204, 0.9942], ["S", 0.486, 0.2044, 0.1084], ["Mo", 0.9856, 0.8707, 0.0509], ["S", 0.652, 0.5371, 0.994], ["S", 0.6512, 0.5375, 0.1084], ["Mo", 0.9853, 0.3709, 0.0511], ["S", 0.6517, 0.0367, 0.9939], ["S", 0.653, 0.0377, 0.1085], ["O", 0.0717, 0.8742, 0.7306], ["O", 0.0931, 0.4714, 0.5962], ["O", 0.8344, 0.9178, 0.782], ["O", 0.7629, 0.7508, 0.2247], ["O", 0.3167, 0.4711, 0.4716], ["O", 0.568, 0.4765, 0.2629], ["O", 0.7983, 0.6609, 0.7618], ["Si", 0.248, 0.1919, 0.7985], ["Si", 0.8008, 0.0393, 0.7992], ["O", 0.5972, 0.2186, 0.823], ["O", 0.9031, 0.5611, 0.5646], ["O", 0.4709, 0.2053, 0.2416], ["O", 0.5749, 0.4113, 0.717], ["O", 0.5728, 0.7156, 0.3142], ["Ti", 0.5078, 0.138, 0.5842], ["O", 0.969, 0.8144, 0.61], ["Si", 0.8207, 0.7744, 0.8056], ["Ti", 0.779, 0.5301, 0.719], ["O", 0.2747, 0.7759, 0.705], ["O", 0.9586, 0.8069, 0.8356], ["O", 0.7998, 0.7328, 0.5341], ["Ti", 0.8172, 0.6471, 0.59], ["O", 0.3688, 0.4196, 0.6599], ["O", 0.9911, 0.602, 0.2764], ["Ti", 0.7564, 0.8816, 0.5349], ["O", 0.9355, 0.0315, 0.5463], ["O", 0.1805, 0.9567, 0.4424], ["O", 0.008, 0.2793, 0.5136], ["O", 0.2103, 0.2078, 0.4911], ["Si", 0.3864, 0.2339, 0.3697], ["Ti", 0.6214, 0.0231, 0.4516], ["Ti", 0.5554, 0.2592, 0.7631], ["O", 0.3537, 0.6504, 0.6256], ["Ti", 0.5409, 0.725, 0.379], ["Si", 0.8759, 0.4698, 0.2436], ["Ti", 0.0935, 0.192, 0.5509], ["O", 0.691, 0.885, 0.5948], ["O", 0.7348, 0.368, 0.275], ["O", 0.0916, 0.3838, 0.4227], ["Ti", 0.7277, 0.6737, 0.4645], ["O", 0.1062, 0.3641, 0.8882], ["Ti", 0.4765, 0.5173, 0.5282], ["Ti", 0.204, 0.3022, 0.4336], ["O", 0.6579, 0.1146, 0.5895], ["O", 0.1943, 0.088, 0.5656], ["O", 0.6402, 0.9649, 0.8186], ["Ti", 0.0916, 0.6051, 0.5645], ["Ti", 0.1568, 0.9162, 0.6003], ["O", 0.6429, 0.9095, 0.4009], ["O", 0.1975, 0.0639, 0.835], ["O", 0.9368, 0.5431, 0.368], ["O", 0.8251, 0.1518, 0.7558], ["O", 0.3007, 0.4136, 0.5633], ["O", 0.8284, 0.1463, 0.4221], ["O", 0.5883, 0.465, 0.4912], ["O", 0.7071, 0.4125, 0.4177], ["Ti", 0.8629, 0.9929, 0.4093], ["Ti", 0.5115, 0.0274, 0.8126], ["O", 0.01, 0.3898, 0.8012], ["O", 0.5695, 0.6927, 0.5088], ["O", 0.1685, 0.7439, 0.6108], ["O", 0.3752, 0.9715, 0.6043], ["O", 0.1421, 0.8287, 0.9077], ["O", 0.4531, 0.1728, 0.5209], ["O", 0.6224, 0.6405, 0.4104], ["Ti", 0.0978, 0.9604, 0.3804], ["O", 0.7514, 0.5684, 0.6552], ["Si", 0.9563, 0.6571, 0.3265], ["O", 0.1699, 0.2806, 0.8057], ["Ti", 0.5356, 0.4317, 0.6491], ["O", 0.2502, 0.149, 0.7419], ["Si", 0.6797, 0.0065, 0.6253], ["O", 0.6933, 0.217, 0.4764], ["Ti", 0.2607, 0.0729, 0.5039], ["O", 0.7463, 0.3464, 0.7419], ["O", 0.517, 0.2696, 0.6255], ["O", 0.9403, 0.3741, 0.2251], ["O", 0.9401, 0.4726, 0.4629], ["Si", 0.989, 0.1827, 0.6664], ["O", 0.5139, 0.2904, 0.332], ["O", 0.9096, 0.9158, 0.3618], ["Ti", 0.2243, 0.566, 0.4454], ["O", 0.2517, 0.0924, 0.3494], ["O", 0.0755, 0.8102, 0.3451], ["O", 0.0602, 0.1142, 0.415], ["Ti", 0.2538, 0.458, 0.6205], ["O", 0.5454, 0.9258, 0.6607], ["Ti", 0.1492, 0.8747, 0.8442], ["O", 0.8838, 0.6705, 0.4431], ["Ti", 0.24, 0.8246, 0.4664], ["O", 0.0178, 0.0719, 0.6952], ["O", 0.4209, 0.3059, 0.8048], ["O", 0.2134, 0.6562, 0.5067], ["O", 0.4367, 0.2023, 0.4231], ["Si", 0.8732, 0.5288, 0.4216], ["Si", 0.5734, 0.3351, 0.2766], ["Si", 0.0483, 0.2914, 0.8357], ["O", 0.0917, 0.2396, 0.6178], ["O", 0.4764, 0.0787, 0.7501], ["O", 0.3295, 0.3404, 0.3843], ["Ti", 0.5844, 0.3027, 0.4636], ["O", 0.8261, 0.1047, 0.6523], ["O", 0.0312, 0.328, 0.6954], ["O", 0.831, 0.5316, 0.1974], ["O", 0.3575, 0.9411, 0.8451], ["Ti", 0.6767, 0.6579, 0.2806], ["O", 0.1918, 0.8869, 0.5276], ["O", 0.6808, 0.699, 0.8398], ["O", 0.819, 0.8732, 0.4614], ["O", 0.9113, 0.136, 0.842], ["Ti", 0.9082, 0.2925, 0.4656], ["Ti", 0.357, 0.8091, 0.6465], ["Si", 0.1354, 0.0279, 0.7058], ["O", 0.1459, 0.7377, 0.8002], ["O", 0.6705, 0.9715, 0.5036], ["O", 0.1741, 0.6984, 0.4203], ["O", 0.5861, 0.5339, 0.5863], ["Ti", 0.9188, 0.342, 0.744], ["O", 0.4289, 0.9366, 0.457], ["O", 0.3638, 0.6444, 0.399], ["O", 0.9665, 0.5537, 0.7204], ["Ti", 0.1132, 0.7326, 0.7382], ["O", 0.2097, 0.0208, 0.6562], ["O", 0.8079, 0.6539, 0.3189], ["H", 0.4881, 0.2119, 0.207], ["H", 0.8004, 0.8427, 0.2106], ["H", 0.0392, 0.4203, 0.2181], ["H", 0.8206, 0.613, 0.2025], ["H", 0.6245, 0.7435, 0.8407], ["H", 0.2317, 0.8427, 0.919], ["H", 0.4555, 0.3282, 0.8379], ["H", 0.0583, 0.3093, 0.9167]]}, "definitions": "The barrier for holes is the channel's valence edge less the insulator's, and that for electrons is the insulator's conduction edge less the channel's. By our own rule, the glass's valence edge passes over one filled level for every 20 anions, which in oxides usually puts it 0.2 to 0.7 eV under the highest, and with nitrogen can put it further. Its conduction edge passes over up to as many empty levels that are spread over fewer than ten atoms.", "run_times": ["r²SCAN and HSE06 on the channel in our DFT code, 2 runs (3 to 12 atoms): 8 to 30 s each on 16 vCPUs (AMD EPYC, Intel Xeon).", "melt, quench and vibrations of the glass with PET-MAD, 6 runs (108 atoms): 1,566 to 6,342 s each on 4 vCPUs (AMD EPYC, Intel Xeon).", "r²SCAN relaxation of the glass in our DFT code, 6 runs (108 atoms): 240 to 844 s each on 16 vCPUs (AMD EPYC, Intel Xeon).", "levels of the glass in our DFT code, once with HSE06 and twice with dielectric-dependent PBE0, 6 runs (108 atoms): 323 to 597 s each on 16 vCPUs (AMD EPYC, Intel Xeon).", "melt and quench of the film with PET-MAD, 16 runs (132 atoms): 2,001 to 2,601 s each on 4 vCPUs (AMD EPYC).", "relaxation of the sheet on the film with PET-MAD and D3, 16 runs (168 atoms): 571 to 911 s each on 4 vCPUs (AMD EPYC).", "r²SCAN+rVV10 relaxation of the stack in our DFT code, 16 runs (168 atoms): 74 to 304 s each on 16 vCPUs (AMD EPYC, Intel Xeon)."]}